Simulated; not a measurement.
{"formula": "BaCuSb", "space_group": "I4_1md", "property": "relaxed structure and formation energy", "method": {"name": "r²SCAN+rVV10", "program": "dft"}, "notes": ["A learned potential took the relaxation's first steps, and DFT finished it. No distortion of lower symmetry was looked for, except any that an order of spins or orbitals brings, so the crystal may be unstable against one.", "The values with spin–orbit coupling rest on a further run, with no atom moved. All the others leave it out.", "The hull is built from a list of measured and predicted phases of these elements, in the same method. Most of those were relaxed by a learned potential and then loosely by DFT, which in a few left the potential's cell as it was.", "In our tests the cohesive energies of 22 transition metals missed by 0.4 eV per atom on average, and a compound carries its elements' errors in proportion.", "The formation energy is relative to bcc Ba, fcc Cu and rhombohedral Sb."], "caution": "Some of these results are doubtful; see the notes after them.", "structure": {"cell": {"a": 4.653, "c": 15.781}, "sites": [["Ba", "4a", 0, 0, 0], ["Cu", "4a", 0, 0, 0.4142], ["Sb", "4a", 0, 0, 0.582]], "relaxed_in": "r²SCAN+rVV10", "before_relaxation": {"source": "a calculated one from the Alexandria database", "space_group": "I4_1md", "cell": {"a": 4.711, "c": 15.977}, "sites": [["Ba", "4a", 0, 0, 0], ["Cu", "4a", 0, 0, 0.4143], ["Sb", "4a", 0, 0, 0.5819]]}}, "values": {"formation_energy_eV_per_atom": -0.797, "energy_above_hull_meV_per_atom": 40, "cohesive_energy_eV_per_atom": 3.85, "band_gap_eV": 0.36, "gap_is_direct": false, "least_direct_gap_eV": 0.4, "density_g_per_cm3": 6.27, "volume_Å3_per_atom": 28.47, "magnetic_order": "none", "formation_energy_with_spin_orbit_eV_per_atom": -0.798, "band_gap_with_spin_orbit_eV": 0.33, "least_direct_gap_with_spin_orbit_eV": 0.37, "dimensions_of_bonding": 3, "is_polar": true, "nearest_neighbours_Å": {"Cu–Sb": 2.65, "Ba–Cu": 3.48}, "neighbours": {"Ba": "6 Cu (2 at 3.48 and 4 at 3.56 Å) and 6 Sb (2 at 3.53 and 4 at 3.54 Å)", "Cu": "3 Sb (1 at 2.65 and 2 at 2.66 Å) and 6 Ba (2 at 3.48 and 4 at 3.56 Å)", "Sb": "3 Cu (1 at 2.65 and 2 at 2.66 Å) and 6 Ba (2 at 3.53 and 4 at 3.54 Å)"}, "lowest_mixture_of_other_formulas": [{"formula": "Ba5Sb4", "space_group": "Cmce", "share_of_atoms": 0.375, "formation_energy_eV_per_atom": -1.316, "structure_is_from": "the Materials Project"}, {"formula": "Cu", "share_of_atoms": 0.333}, {"formula": "Ba3Sb4", "space_group": "Fdd2", "share_of_atoms": 0.292, "formation_energy_eV_per_atom": -1.104, "structure_is_by_analogy": true}], "energy_above_that_mixture_meV_per_atom": 18}, "notes_on_the_results": {"notes": ["With a gap as narrow as this crystal's, r²SCAN+rVV10 can put the wrong valley lowest, as it does in Ge.", "The crystal lies 40 meV per atom above another structure of this formula, one from the Materials Project in space group P6_3/mmc. That structure has a formation energy of −0.837 eV per atom and 28.6 Å³ per atom, and is listed with 6 atoms in its primitive cell. On its own mesh of k-points, that structure's gap is zero in r²SCAN+rVV10. The Materials Project or the COD lists a sample in that space group.", "No moments survive from a start with parallel spins.", "The band gap is indirect, from a point near k = (0.18, 0.02, 0) to Γ. At their nearest, the two edges' k-points lie 0.24 Å⁻¹ apart. The least direct gap lies at Γ. Here k is in the reciprocal axes of the conventional cell.", "Spin–orbit coupling changes the gap by at most a third, and on average narrows the direct gaps by under a third of the least one, so the bands are taken not to be inverted by it.", "In r²SCAN+rVV10, a gap as narrow as this crystal's is often half the real one, or less."], "on_the_method": {"known_error": "On compounds with a large volume per atom in our tests, it missed measured formation enthalpies by 0.06 eV per atom and volumes by 1.7% on average. Its competing phases and elements may have used any of our builds. Put on one zero, their energies agreed within 0.13 meV per atom in nine of ten, but about one magnetic run in fifty ended in another state."}}, "run_times": {"relaxation_and_ground_state": ["The learned potential PET-MAD, first guess at the structure, which DFT may not use (6 atoms): 9 s on 4 vCPUs (AMD EPYC).", "r²SCAN+rVV10 single point, 6 runs (6 atoms): from 7 s (64 k-points) to 27 s (75 k-points, spin-polarised) on 4 vCPUs (Intel Xeon), summing to 83 s.", "r²SCAN+rVV10 relaxation (6 atoms, 100 k-points, 5 steps): 17 s on 4 vCPUs (Intel Xeon).", "r²SCAN+rVV10 single point with band energies, 2 runs (6 atoms, 147 k-points): 18 s (bands at 26 k-points) and 31 s (bands at 88 k-points) on 4 vCPUs (Intel Xeon).", "r²SCAN+rVV10+SOC single point with band energies (6 atoms, 64 k-points, bands at 9 k-points): 22 s on 4 vCPUs (Intel Xeon).", "r²SCAN+rVV10+SOC single point with band energies (6 atoms, 64 k-points, with a search for the band edges over many further k-points): 14 s on 16 vCPUs (Intel Xeon).", "Together these used 16 vCPU-minutes."]}}